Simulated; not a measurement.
{"formula": "ZrNiZn5", "space_group": "P4/mmm", "property": "plasma frequency and Fermi velocity", "method": {"name": "r²SCAN", "program": "The DFT code and BoltzTraP2 26.3.1", "known_error": "In our tests on 28 metals, its plasma frequencies missed the measured ones by 13% in the median and were mostly too high, most of all in the magnets Fe and FeSn, at 1.7 and 2.6 times the measured."}, "notes": ["BoltzTraP2 interpolated the bands from 432 irreducible k-points. The sums over the Fermi surface are at 300 K, without spin–orbit coupling. The plasma frequency is Drude's, unscreened. All electrons are taken to have one mean free path λ, which isn't calculated. Correlations that make electrons heavier are left out."], "values": {"plasma_frequency_eV": 4.7, "rms_fermi_velocity_1e5_m_per_s": 5.97, "resistivity_times_mean_free_path_1e-16_ohm_m2": 14.0, "lowest_plasma_frequency_eV": 4.6, "highest_plasma_frequency_eV": 4.75, "resistivity_times_mean_free_path_along_best_axis_1e-16_ohm_m2": 13.5, "resistivity_times_mean_free_path_along_worst_axis_1e-16_ohm_m2": 15.0}, "structure": {"cell": {"a": 4.139, "c": 6.351}, "sites": [["Zr", "1a", 0, 0, 0], ["Ni", "1b", 0, 0, 0.5], ["Zn", "1c", 0.5, 0.5, 0], ["Zn", "4i", 0, 0.5, 0.299]], "relaxed_in": "r²SCAN", "starting_structure": "a calculated one from the Alexandria database"}, "ground_state": {"method": "r²SCAN", "program": "dft", "energy_above_hull_meV_per_atom": 40, "magnetic_order": "none"}, "notes_on_the_results": {"notes": ["The plasma frequency is 4.75 eV in the ab plane and 4.60 along c, with a root mean square of 4.70. On their own k-mesh, these sums have 0.37 states per eV and atom at the Fermi level.", "The resistivity times λ is 13.5 × 10⁻¹⁶ Ω m² in the ab plane and 15.0 along c, with a harmonic mean of 14.0."]}, "run_times": {"this_property": ["r²SCAN single point with band energies, 2 runs (7 atoms, 384 k-points): 10 s (bands at 180 k-points) and 14 s (bands at 75 k-points) on 4 vCPUs (AMD EPYC).", "r²SCAN single point with band energies, 3 runs (7 atoms, 384 k-points): from 8 s (bands at 432 k-points) to 10 s (bands at 320 k-points) on 16 vCPUs (AMD EPYC), summing to 27 s.", "BoltzTraP2, band interpolation and Boltzmann transport, 3 runs (7 atoms, 6 bands): from 5 s (75 irreducible k-points) to 6 s (432 irreducible k-points) on 4 vCPUs (AMD EPYC), summing to 17 s.", "Together these used 9.9 vCPU-minutes."]}}